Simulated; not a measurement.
{"formula": "Ba4Rh3NbO12", "space_group": "R-3m", "property": "dilute substitutional solute", "of": {"solute": "Al"}, "method": {"name": "r²SCAN supercell, relaxed in a fixed cell and corrected for its strain", "program": "dft", "known_error": "In pure non-magnetic metals, plain r²SCAN missed 22 measured heats of solution by 0.13 eV on average and up to 0.5, 32 changes of volume by 0.6 Å³ and up to 3.8, with transition metals' the worst, and 18 bindings with a vacancy by 0.07 eV and up to 0.2, and all three heats at saturation were 0.3 to 0.7 eV too high; no compound was checked."}, "notes": ["An element's sites are numbered in the order in which the structure lists them."], "values": {"replaces": "Rh", "site": ["Rh", "6c", 0, 0, 0.087], "heat_of_solution_from_its_element_eV": -7.05, "chemical_potential_of_the_replaced_atom_for_that_heat_from_its_element_eV": -1.62, "heat_of_solution_at_saturation_eV": 0.17, "change_of_volume_Å3_per_solute_atom": -2.6}, "structure": {"cell": {"a": 5.776, "c": 28.353}, "sites": [["Ba", "6c", 0, 0, 0.2137], ["Ba", "6c", 0, 0, 0.3709], ["Rh", "3a", 0, 0, 0], ["Rh", "6c", 0, 0, 0.087], ["Nb", "3b", 0, 0, 0.5], ["O", "18h", 0.1584, 0.8416, 0.9565], ["O", "18h", 0.1636, 0.8364, 0.5398]], "relaxed_in": "r²SCAN", "starting_structure": "a guess, made by putting other elements into another crystal's structure, and relaxing or resizing it with learned potentials"}, "ground_state": {"method": "r²SCAN", "program": "dft", "energy_above_hull_meV_per_atom": 0, "magnetic_order": "none"}, "notes_on_the_results": {"notes": ["One atom of Al took the place of one of Rh or Nb or Ba or O in a supercell of 60 atoms that repeats every 10.0 Å, and the atoms were relaxed in the fixed cell. Each of seven unlike sites was calculated.", "Its heat of solution on Rh2 is −7.05 eV, counted from fcc Al (space group Fm-3m), so dissolving it gives off heat. That is for the growth of the host that favours the solute most, with a chemical potential, counted from the element at 0 K, of −1.62 eV for Rh, in equilibrium with O₂ gas at 1000 K and 1 bar, solid Ba₆Nb₂O₁₁ (structure by analogy) and solid Ba₅Rh₂O₉ (structure by analogy). The heat would be −6.70 eV on Rh1, −6.11 eV on Nb, −2.29 eV on Ba1, −1.87 eV on Ba2, 0.50 eV on O1 and 1.42 eV on O2, in the growth that favours each. So those differences needn't be site preferences. The Al prefers the site of Rh2 to that of Nb by 1.05 eV where the host is grown poorest in Rh, the site of Rh2 to that of Nb by 0.87 eV where it is poorest in Nb, and the site of Rh2 to that of Nb by 1.06 eV where it is poorest in Ba or O. At saturation the heat on Rh2 is 0.17 eV, with chemical potentials, counted from the elements at 0 K, of −7.10 eV for Al and −1.49 eV for Rh, in equilibrium with O₂ gas at 1000 K and 1 bar, solid Ba₂RhNbO₆ (structure by analogy), solid Ba₃Al₄O₉ (structure by analogy) and solid Ba₄AlNbO₈ (structure by analogy). That heat depends on how stable solid Ba₂RhNbO₆, solid Ba₃Al₄O₉ and solid Ba₄AlNbO₈ really are, for which only a predicted structure was used. The higher the heat at saturation, the less dissolves.", "With the Al on Rh2, relaxing moves the nearest atoms: 6 O by 0.04 to 0.14 Å inwards. The Al ends 0.19 Å off the site, and as nearest neighbours has 6 O at 1.90 to 1.99 Å. By the cell's stress and the host's bulk modulus, each atom of Al would shrink the crystal by 2.6 Å³, or 19% of a mean atom's volume. The Al itself has next to no moment. The cell has a net moment of 2.08 μB. The host's largest moments, up to 0.62 μB, are on 1 Rh at 2.5 Å from the solute's site. The heat is that of this magnetic state, though a real metal may screen such moments, and the functional may overstate them.", "On Rh1 the Al would change the volume by −0.8 Å³, and has 6 O at 1.92 Å. On Nb it would change the volume by −7.0 Å³, and has 6 O at 1.96 Å. On Ba2 it would change the volume by +4.7 Å³, ends 1.43 Å off the site, and has 5 O at 1.85 to 1.97 Å. On O1 it would change the volume by +13.4 Å³, ends 0.99 Å off the site, and has 2 O at 1.77 Å.", "With the Al on Ba1, a check fails. It changes the moments of atoms over 5.0 Å away by up to 0.3 μB, so the supercell has left the crystal's magnetic state. With the Al on O2, a check fails. It changes the moments of atoms over 5.0 Å away by up to 0.4 μB, so the supercell has left the crystal's magnetic state. That bears only on a much dearer site's figure.", "No site between the atoms was calculated. Each cell was relaxed again after the Al had been pushed 0.3 Å off its place, so that no symmetry could hold it. That gained no more than 0.02 eV. A lower form may still have been missed. Zero-point motion and the entropy of vibrations are left out.", "The remaining notes are on the crystal's structure and ground state.", "The ground state's Fermi level lies about 0.3 eV below a gap of about 1.6 eV, with 2 holes between them for every 20 atoms."]}, "run_times": {"this_property": ["Choice of a supercell: 5 s on 16 vCPUs (Intel Xeon).", "r²SCAN single point, 17 runs: from 28 s (20 atoms, 576 k-points) to 25 min (60 atoms, 192 k-points, spin-polarised) on 16 vCPUs (Intel Xeon), summing to 86 min.", "r²SCAN relaxation in a fixed cell, 27 runs (60 atoms, 3×3×3 k-mesh): from 30 s (6 steps) to 5.2 min (spin-polarised, 7 steps) on 16 vCPUs (Intel Xeon), summing to 68 min.", "Together these used 41 vCPU-hours.", "Its runs, timed or not, include those on the perfect crystal, but not any shared ones behind its elements' energies and its competing phases."]}}